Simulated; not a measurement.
{"formula": "SiC", "space_group": "P3m1", "property": "spin–orbit splittings at the band edges", "method": {"name": "r²SCAN with spin–orbit coupling", "program": "our DFT code", "known_error": "In our tests on 11 semiconductors with no atom heavier than tellurium, r²SCAN's split-off energies were typically 5% under the measured ones (in Carrier and Wei, arXiv:cond-mat/0403409), while its gaps are usually too narrow, and its spin splittings have had only one test against measurement (Sakano et al., arXiv:1205.3005)."}, "notes": ["The bands, and so the gap, were made self-consistent with spin–orbit coupling, with no atom moved.", "The remaining notes are on the crystal's structure and ground state.", "The gap in r²SCAN is typically 20 to 30% too narrow, by our tests."], "caution": "The crystal's structure or ground state is in some doubt; see the notes after the results.", "structure": {"cell": {"a": 3.078, "c": 12.593}, "sites": [["Si", "1a", 0, 0, 0], ["Si", "1a", 0, 0, 0.4005], ["Si", "1b", "1/3", "2/3", 0.2001], ["Si", "1b", "1/3", "2/3", 0.6005], ["Si", "1c", "2/3", "1/3", 0.8003], ["C", "1a", 0, 0, 0.15], ["C", "1a", 0, 0, 0.5509], ["C", "1b", "1/3", "2/3", 0.3505], ["C", "1b", "1/3", "2/3", 0.7505], ["C", "1c", "2/3", "1/3", 0.9503]], "relaxed_in": "r²SCAN", "starting_structure": "a calculated one from the Materials Project"}, "values": {"r²SCAN_gap_without_the_coupling_eV": 2.11, "r²SCAN_gap_with_the_coupling_eV": 2.11, "valence_top_at": "Γ", "conduction_bottom_at": "L", "valence_spin_splitting_meV": 0, "valence_spin_splitting_coefficient_α_eV_Å": "under 0.05", "conduction_spin_splitting_meV": 0, "conduction_spin_splitting_coefficient_α_eV_Å": "under 0.05"}, "measured": ["Measured on SiC (4H, P63mc): band gap 3.26 eV (300 K).", "Measured on SiC (phase not stated): band gap 3.23 eV (one of several polytypes).", "Measured on SiC (hexagonal, P63mc): band gap 3.26 eV."], "ground_state": {"method": "r²SCAN", "program": "our DFT code", "energy_above_hull_meV_per_atom": 0, "magnetic_order": "none"}, "notes_on_the_results": {"notes": ["Without the coupling, the valence edge at Γ has three levels within 52 meV. With it, the second pair of levels there lies 8.1 meV lower than the first, and the third 57 meV lower. The closest fit to one threefold level has a split-off energy of 13 meV. That doesn't count as a value, since unrelated levels can fit so small an energy by chance.", "Without the coupling, the conduction edge isn't a threefold level that lies clear of the other bands, so it gets no split-off energy.", "Spins at the valence edge: the band's two branches lie within 1 meV of each other. Near Γ they have no splitting that is linear in k, or one with a coefficient under 0.05 eV Å.", "Spins at the conduction edge: the band's two branches lie within 1 meV of each other. Near L they have no splitting that is linear in k, or one with a coefficient under 0.05 eV Å.", "The remaining notes are on the crystal's structure and ground state.", "Another structure of this formula is level with the crystal within the error of its estimate. The estimate rests on a stored DFT result in VASP's r²SCAN, shifted by a fit to the scale of our DFT code's r²SCAN. Only the shift depends on a structure that a learned potential relaxed."]}, "run_times": {"this_property": ["Our DFT code, r²SCAN+SOC single point with band energies (10 atoms, 144 k-points, with a search for the band edges): 31 s on 16 vCPUs (AMD EPYC)."]}}